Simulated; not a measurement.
{"series": "Guests making the same hops into vacancies of amorphous W₃₆Si₁₄N₅₀, in which only the guest changes", "guest": "Nb", "host": "amorphous W₃₆Si₁₄N₅₀", "what": "One Nb atom on a site of W, hopping into a vacancy of that site's element beside it. A real glass needn't diffuse by vacancies, which can close up, above all when it's warm.", "method": "Plane-wave PAW DFT in our DFT code, in neutral cells at the host's own lattice, with a Gaussian smearing of 0.1 eV and no vibrational terms. r²SCAN relaxed the atoms to about 0.025 eV/Å, and ran climbing-image elastic bands to 0.06, at the one k-point (¼, ¼, ¼) and without the program's default test that a top has only one unstable direction. Its energies are single points with a search for lower electronic states, on a shifted 2×2×2 mesh, with a smooth cutoff centred on 510 eV, and are extrapolated to no smearing. PBEsol and RPBE have the same structures, scaled to the host's volume in that functional, with no relaxation or search of their own, so a very low barrier can come out negative. They start from r²SCAN's state, or for a foreign guest from V to Ni afresh, with a moment on it.", "search": "The learned potential PET-MAD-S 1.6 tried 24 random vacancies, each with up to three of its nearest like atoms. 24 stayed open at both ends of a hop with a barrier, and each took its easiest such hop. r²SCAN ran 12 of them for the host's own atom, and these are among those that it confirmed. So they aren't a fair sample of all its sites, and probably favour that atom over a guest. A guest starts from that atom's band. The potential also relaxed three bowed paths for it, and r²SCAN ran the lowest that went another way, if that was about as low. Other neighbours' hops, and the vacancy's way back round the guest, weren't tried.", "definitions": "The substitution energy is that of exchanging a host atom for the guest, with both elements as reservoirs. It and the binding count from any lower state to which the host relaxed once its atom was put back (host_settled_by_eV). A vacancy's formation energy is against its own element too. The binding is positive where the guest makes the vacancy cheaper to form. The barrier is the path's top over its start. The activation over the host's own atom is the guest's barrier, less that atom's on the same hop and less the binding. An element's reference is its crystal, relaxed in each functional: body-centred cubic Nb; body-centred cubic W. A rate is (kT/h) exp(−barrier/kT), with that prefactor assumed, for a guest that is already at the start. It ignores the hop back, and so is no rate of diffusion. Neighbours lie within 0.45 Å of the sum of the two covalent radii. Charges and volumes are Bader's, and are null where the program warned of unstable basins at or beside the guest, and for Be, whose charges proved erratic. Moments are Hirshfeld's, and in a host that is otherwise no magnet a small one on the cell alone may be an artefact. atoms_near lists those within 3.6 Å of the guest, by their x, y and z from it in Å. band is at the one k-point, and gives each image's distance of the guest from its start in Å, and its energy in eV. Of the other bands, an unfinished one was usually stopped as too high, so its top is no saddle, and one to no well ends under 0.05 eV below its top. band's_warnings are the program's own codes. estimated_change_at_a_relaxed_volume_eV comes from the pressures and the bulk modulus, and isn't included in any value.", "lab_check": "This sort of host hasn't been checked. In metallic glasses, changes between guests in the main method's mean activation over the host's own atom missed those in measured activation energies of diffusion by 105% of their size.", "known_errors": "Sites differ, and one guest's barriers in one host scatter by a median 60% of their mean. A missed path leaves a barrier too high. Twice as many bowed paths from another seed moved 48 barriers by a mean of 0.000 eV (0.0% of their mean size). Going from the one k-point to the mesh moved 1309 barriers of voids and vacancies by a mean of 0.05 eV (5% of their mean size), and a 3×3×3 mesh then moved 16 voids' barriers by a mean of 0.02 eV (1% of their mean size). VASP's r²SCAN, on the same structures, differed from 23 barriers by a mean of 0.005 eV (0.5% of their mean size). The test of a top's order left 13 voids' barriers unchanged, 12 of them in metallic glasses. Three more, in trial cells of nitrides, gave no comparison, as the repeat found a lower start. No larger cell was tried.", "the_host": {"cells": "3 periodic cells with no surface, chosen from four or five for a low energy and no strong Bragg peak, though so small a cell can be partly ordered or demixed. Learned potentials quenched them from the melt (NEP89, under 1 GPa, at about 100 K/ps; PET-MAD-S 1.6 at about 200 K/ps), with springs to keep hot anions from pairing. The learned PET-MAD-S 1.6 annealed each briefly and kept whichever of 410 or more local disturbances, swaps of unlike atoms among them, lowered it, and r²SCAN relaxed it to about zero stress. Such a glass can still settle further, and a deposited film can be more porous, less pure or crystalline.", "atoms_in_a_cell": {"N": 56, "Si": 16, "W": 40}, "in_r²SCAN_without_spin": {"density_g_cm3": 10.64, "one_cell's_rough_bulk_modulus_GPa": 210, "states_at_the_Fermi_level_per_eV_and_atom": 0.23}}, "over_the_hops": {"on_W_sites": {"substitution_energy_eV": {"count": 4, "mean": {"r²SCAN": -1.36, "PBEsol": -1.19, "RPBE": -1.23}, "r²SCAN's_range": [-1.6, -1.22], "r²SCAN's_standard_error": 0.08, "methods'_agreement_beyond_0.05_eV": {"on_each_member's_sign": {"agree": 4, "disagree": 0}, "on_each_pair's_order": {"agree": 5, "disagree": 0, "too_close_to_tell": 1}}}, "barrier_eV": {"count": 4, "mean": {"r²SCAN": 1.19, "PBEsol": 1.16, "RPBE": 1.1}, "r²SCAN's_range": [0.32, 1.78], "r²SCAN's_standard_error": 0.34, "methods'_agreement_beyond_0.05_eV": {"on_each_member's_sign": {"agree": 4, "disagree": 0}, "on_each_pair's_order": {"agree": 5, "disagree": 1}}}, "activation_over_the_host's_own_atom_eV": {"count": 3, "mean": {"r²SCAN": -0.49, "PBEsol": -0.47, "RPBE": -0.43}, "r²SCAN's_range": [-0.98, -0.24], "r²SCAN's_standard_error": 0.25, "methods'_agreement_beyond_0.05_eV": {"on_each_member's_sign": {"agree": 3, "disagree": 0}, "on_each_pair's_order": {"agree": 2, "disagree": 0, "too_close_to_tell": 1}}}}}, "hops": [{"hop": 1, "cell": 1, "between_sites_of": "W", "no_binding": "The guest's places with and without the vacancy are 1.4 Å apart, so the difference between two sites might count as binding.", "barrier_eV": {"r²SCAN": 0.32, "PBEsol": 0.29, "RPBE": 0.32}, "end_over_start_eV": {"r²SCAN": -1.91, "PBEsol": -1.96, "RPBE": -1.6}, "substitution_energy_eV": {"r²SCAN": -1.31, "PBEsol": -1.17, "RPBE": -1.18}, "log10_of_the_hop's_rate_per_s": {"100 °C": {"r²SCAN": 8.6, "PBEsol": 9.0, "RPBE": 8.5, "spread": 0.5}, "400 °C": {"r²SCAN": 10.8, "PBEsol": 11.0, "RPBE": 10.7, "spread": 0.3}}, "in_r²SCAN": {"with_no_vacancy": {"distance_from_the_site_Å": 0.3, "neighbours": {"N": {"count": 2, "shortest_Å": 2.1, "mean_Å": 2.11}, "Si": {"count": 3, "shortest_Å": 2.78, "mean_Å": 2.87}, "W": {"count": 6, "shortest_Å": 2.63, "mean_Å": 3.05}}, "charge_e": 1.34, "volume_Å³": 14.2, "moment_μB": 0.0}, "at_the_start": {"neighbours": {"N": {"count": 2, "shortest_Å": 2.22, "mean_Å": 2.27}, "Si": {"count": 3, "shortest_Å": 2.52, "mean_Å": 2.88}, "W": {"count": 6, "shortest_Å": 2.73, "mean_Å": 3.06}}, "charge_e": 1.3, "volume_Å³": 15.8, "moment_μB": 0.0, "cell's_moment_μB": 0.3, "atoms_near": "N -0.54 -1.91 1.00; N -1.83 -0.98 -1.05; Si 1.21 -0.46 -2.16; W -2.36 -0.89 1.07; W -1.17 0.53 -2.53; W 0.89 -2.69 -0.23; W 2.76 -0.98 -0.20; N 1.37 2.17 -1.45; Si 0.77 1.91 2.18; Si 2.67 1.54 -0.48; N -3.18 0.75 0.35; W -0.66 -2.10 -2.47; N -2.10 2.30 -1.45"}, "at_the_top": {"neighbours": {"N": {"count": 2, "shortest_Å": 2.38, "mean_Å": 2.51}, "Si": {"count": 3, "shortest_Å": 2.46, "mean_Å": 2.65}, "W": {"count": 4, "shortest_Å": 2.68, "mean_Å": 2.98}}, "charge_e": 1.17, "volume_Å³": 16.9, "moment_μB": 0.3, "cell's_moment_μB": 0.4, "moment's_size_in_each_method_μB": {"r²SCAN": 0.3, "PBEsol": 0.0, "RPBE": 0.0}, "atoms_near": "N 0.94 1.69 -1.39; Si 0.59 -1.06 -2.14; N -0.97 -2.31 0.84; W 2.30 -1.36 -0.17; Si 0.41 1.49 2.27; Si 2.41 1.17 -0.57; W -2.62 -1.17 0.85; W -1.70 0.02 -2.57; W 0.46 -3.11 -0.34; N 0.61 2.81 1.32; N -2.53 -1.74 -1.30; N 2.50 -1.48 1.74; N -2.56 1.86 -1.51"}, "moving_most_across_the_top": "the guest", "at_the_end": {"neighbours": {"N": {"count": 4, "shortest_Å": 2.08, "mean_Å": 2.18}, "Si": {"count": 1, "shortest_Å": 2.59, "mean_Å": 2.59}, "W": {"count": 5, "shortest_Å": 3.07, "mean_Å": 3.2}}, "charge_e": 1.76, "volume_Å³": 14.4, "moment_μB": 0.0}, "jump_Å": 2.03, "neighbours_left_behind": 7, "other_atoms_that_moved_over_1_Å": [], "band": [[0.0, 0.0], [0.0, 0.04], [0.2, 0.11], [0.6, 0.28], [1.1, -0.74], [1.2, -0.56], [1.3, -0.47], [1.9, -1.52], [2.0, -1.83]], "moved_with_spin": false, "estimated_change_at_a_relaxed_volume_eV": {"barrier": 0.03}}}, {"hop": 2, "cell": 1, "between_sites_of": "W", "barrier_eV": {"r²SCAN": 1.78, "PBEsol": 1.58, "RPBE": 1.44}, "end_over_start_eV": {"r²SCAN": 0.04, "PBEsol": -0.09, "RPBE": -0.01}, "substitution_energy_eV": {"r²SCAN": -1.6, "PBEsol": -1.36, "RPBE": -1.44}, "activation_over_the_host's_own_atom_eV": {"r²SCAN": -0.24, "PBEsol": -0.26, "RPBE": -0.24}, "log10_of_the_hop's_rate_per_s": {"100 °C": {"r²SCAN": -11.1, "PBEsol": -8.4, "RPBE": -6.6, "spread": 4.5}, "400 °C": {"r²SCAN": -0.2, "PBEsol": 1.3, "RPBE": 2.4, "spread": 2.6}}, "in_r²SCAN": {"with_no_vacancy": {"distance_from_the_site_Å": 0.0, "neighbours": {"N": {"count": 4, "shortest_Å": 2.03, "mean_Å": 2.07}, "Si": {"count": 1, "shortest_Å": 2.85, "mean_Å": 2.85}, "W": {"count": 8, "shortest_Å": 2.81, "mean_Å": 3.23}}, "charge_e": 1.87, "volume_Å³": 12.1, "moment_μB": 0.0}, "at_the_start": {"neighbours": {"N": {"count": 5, "shortest_Å": 1.89, "mean_Å": 2.11}, "Si": {"count": 1, "shortest_Å": 3.1, "mean_Å": 3.1}, "W": {"count": 8, "shortest_Å": 2.79, "mean_Å": 3.32}}, "charge_e": 2.15, "volume_Å³": 11.3, "moment_μB": 0.0, "cell's_moment_μB": 0.7, "atoms_near": "N 0.12 -1.86 -0.30; N -1.83 0.58 -0.66; N 1.82 1.02 0.51; N 0.40 1.41 -1.70; N -0.94 0.20 2.04; W 1.13 -0.35 2.53; Si 2.93 0.56 -0.83; W -0.05 -2.22 -2.25; W -2.85 1.09 0.96; N -1.14 -0.67 -2.93; N 2.39 -1.77 1.44; W 0.77 -2.90 1.39; W -1.30 1.34 -2.78; Si 1.77 2.75 0.84; N 0.51 2.85 1.95; W -2.84 -0.99 -1.86; W -0.94 2.09 2.70"}, "at_the_top": {"neighbours": {"N": {"count": 5, "shortest_Å": 1.93, "mean_Å": 2.29}, "W": {"count": 7, "shortest_Å": 2.82, "mean_Å": 3.14}}, "charge_e": 1.88, "volume_Å³": 12.8, "moment_μB": 0.0}, "moving_most_across_the_top": "the guest", "at_the_end": {"neighbours": {"N": {"count": 5, "shortest_Å": 2.1, "mean_Å": 2.16}, "W": {"count": 9, "shortest_Å": 2.67, "mean_Å": 3.06}}, "charge_e": 1.8, "volume_Å³": 11.9, "moment_μB": 0.0, "cell's_moment_μB": 0.2}, "jump_Å": 2.25, "neighbours_left_behind": 6, "other_atoms_that_moved_over_1_Å": [], "band": [[0.0, 0.0], [0.1, 0.09], [0.2, 0.42], [0.3, 0.88], [0.9], [1.6, 0.73], [2.0, 0.18], [2.1, 0.08], [2.1, 0.05], [2.1, -0.05], [2.2, -0.06]], "moved_with_spin": false, "rise_in_the_cell's_pressure_from_start_to_top_GPa": 0.55, "estimated_change_at_a_relaxed_volume_eV": {"barrier": -0.01}}}, {"hop": 3, "cell": 2, "between_sites_of": "W", "barrier_eV": {"r²SCAN": 1.7, "PBEsol": 1.75, "RPBE": 1.66}, "end_over_start_eV": {"r²SCAN": -0.84, "PBEsol": -0.61, "RPBE": -0.55}, "substitution_energy_eV": {"r²SCAN": -1.3, "PBEsol": -1.16, "RPBE": -1.19}, "activation_over_the_host's_own_atom_eV": {"r²SCAN": -0.26, "PBEsol": -0.3, "RPBE": -0.21}, "log10_of_the_hop's_rate_per_s": {"100 °C": {"r²SCAN": -10.1, "PBEsol": -10.7, "RPBE": -9.5, "spread": 1.2}, "400 °C": {"r²SCAN": 0.4, "PBEsol": 0.1, "RPBE": 0.7, "spread": 0.6}}, "in_r²SCAN": {"with_no_vacancy": {"distance_from_the_site_Å": 0.0, "neighbours": {"N": {"count": 4, "shortest_Å": 2.11, "mean_Å": 2.23}, "Si": {"count": 2, "shortest_Å": 2.57, "mean_Å": 2.63}, "W": {"count": 7, "shortest_Å": 2.79, "mean_Å": 3.03}}, "charge_e": null, "moment_μB": 0.0, "cell's_moment_μB": 0.6}, "at_the_start": {"neighbours": {"N": {"count": 4, "shortest_Å": 2.06, "mean_Å": 2.23}, "Si": {"count": 2, "shortest_Å": 2.5, "mean_Å": 2.64}, "W": {"count": 6, "shortest_Å": 2.9, "mean_Å": 3.1}}, "charge_e": null, "moment_μB": 0.0}, "at_the_top": {"neighbours": {"N": {"count": 3, "shortest_Å": 2.01, "mean_Å": 2.22}, "Si": {"count": 1, "shortest_Å": 2.44, "mean_Å": 2.44}, "W": {"count": 8, "shortest_Å": 2.84, "mean_Å": 3.2}}, "charge_e": 1.42, "volume_Å³": 15.2, "moment_μB": 0.0, "atoms_near": "N 1.02 -1.74 0.00; N 1.40 1.01 1.05; Si -1.75 1.56 -0.67; N -0.72 0.94 2.36; W -2.70 -0.89 -0.10; W 2.71 -0.53 0.86; W 1.74 2.30 -0.44; N -0.30 -1.94 -2.39; W 0.33 2.49 1.87; W -0.02 2.21 -2.44; N -0.04 0.54 -3.38; W 2.32 -2.03 -1.49; W -2.56 1.36 1.87"}, "moving_most_across_the_top": "the guest", "at_the_end": {"neighbours": {"N": {"count": 4, "shortest_Å": 2.06, "mean_Å": 2.11}, "Si": {"count": 1, "shortest_Å": 2.75, "mean_Å": 2.75}, "W": {"count": 8, "shortest_Å": 2.74, "mean_Å": 3.15}}, "charge_e": 1.74, "volume_Å³": 13.2, "moment_μB": 0.0}, "jump_Å": 2.42, "neighbours_left_behind": 6, "other_atoms_that_moved_over_1_Å": [], "band": [[0.0, 0.0], [0.1, 0.01], [0.3, 0.38], [0.7, 1.17], [1.1, 1.69], [1.7, 1.02], [2.1, -0.24], [2.4, -0.75]], "moved_with_spin": false, "rise_in_the_cell's_pressure_from_start_to_top_GPa": 0.43, "estimated_change_at_a_relaxed_volume_eV": {"barrier": -0.01}}}, {"hop": 4, "cell": 3, "between_sites_of": "W", "barrier_eV": {"r²SCAN": 0.97, "PBEsol": 1.04, "RPBE": 0.98}, "end_over_start_eV": {"r²SCAN": -0.31, "PBEsol": -0.21, "RPBE": -0.15}, "substitution_energy_eV": {"r²SCAN": -1.22, "PBEsol": -1.07, "RPBE": -1.12}, "activation_over_the_host's_own_atom_eV": {"r²SCAN": -0.98, "PBEsol": -0.84, "RPBE": -0.83}, "log10_of_the_hop's_rate_per_s": {"100 °C": {"r²SCAN": -0.2, "PBEsol": -1.1, "RPBE": -0.4, "spread": 0.9}, "400 °C": {"r²SCAN": 5.9, "PBEsol": 5.4, "RPBE": 5.8, "spread": 0.5}}, "in_r²SCAN": {"with_no_vacancy": {"distance_from_the_site_Å": 0.2, "neighbours": {"N": {"count": 4, "shortest_Å": 2.04, "mean_Å": 2.14}, "Si": {"count": 2, "shortest_Å": 2.78, "mean_Å": 2.88}, "W": {"count": 5, "shortest_Å": 2.64, "mean_Å": 2.85}}, "charge_e": 1.66, "volume_Å³": 12.1, "moment_μB": 0.0}, "at_the_start": {"neighbours": {"N": {"count": 4, "shortest_Å": 1.98, "mean_Å": 2.05}, "Si": {"count": 2, "shortest_Å": 2.9, "mean_Å": 2.92}, "W": {"count": 4, "shortest_Å": 2.84, "mean_Å": 2.96}}, "charge_e": 2.0, "volume_Å³": 11.7, "moment_μB": 0.0, "atoms_near": "N 1.80 -0.82 -0.15; N 0.42 1.84 0.59; N 0.01 0.25 -2.08; N 0.04 -1.30 1.70; W -1.56 -0.19 2.36; W -1.95 0.88 -1.92; Si -1.01 -2.70 0.25; Si -1.04 2.72 0.39; W 1.42 -2.58 0.60; W -2.88 -1.16 -0.44; Si 0.93 -0.83 -3.03; N -2.21 1.93 1.47; Si 1.97 2.57 0.62; Si 3.18 -0.81 -1.14; N 3.14 1.49 0.93"}, "at_the_top": {"neighbours": {"N": {"count": 5, "shortest_Å": 1.95, "mean_Å": 2.18}, "Si": {"count": 1, "shortest_Å": 2.75, "mean_Å": 2.75}, "W": {"count": 2, "shortest_Å": 2.92, "mean_Å": 2.96}}, "charge_e": 2.22, "volume_Å³": 12.5, "moment_μB": 0.0, "cell's_moment_μB": 0.7, "atoms_near": "N 1.11 -1.35 -0.86; N -0.57 1.89 -0.16; N -0.86 -1.49 1.03; N 1.85 1.12 0.10; Si 0.98 2.56 -0.16; N -0.89 0.09 -2.64; W 0.27 -2.91 -0.04; W -2.50 -0.32 1.61; N 1.06 -0.35 2.85; Si 2.38 -1.07 -1.99; Si -2.07 2.62 -0.30; Si -2.02 -2.76 -0.80; Si 3.51 0.58 -0.14"}, "moving_most_across_the_top": "the guest", "at_the_end": {"neighbours": {"N": {"count": 5, "shortest_Å": 1.97, "mean_Å": 2.05}, "Si": {"count": 1, "shortest_Å": 2.72, "mean_Å": 2.72}, "W": {"count": 5, "shortest_Å": 3.01, "mean_Å": 3.29}}, "charge_e": 2.24, "volume_Å³": 11.3, "moment_μB": 0.0}, "jump_Å": 2.05, "neighbours_left_behind": 5, "other_atoms_that_moved_over_1_Å": [], "band": [[0.0, 0.0], [0.2, 0.28], [0.7, 0.62], [1.2, 0.98], [1.7, 0.29], [2.0, -0.21], [2.0, -0.27]], "moved_with_spin": false, "rise_in_the_cell's_pressure_from_start_to_top_GPa": 0.38, "estimated_change_at_a_relaxed_volume_eV": {"barrier": 0.0}}}], "run_times": ["r²SCAN relaxations and elastic bands in our DFT code, for a hop into a vacancy, 4 runs (111 atoms): 37 to 59 s each on one H200.", "searches for lower electronic states, and single points in r²SCAN, PBEsol and RPBE, in our DFT code, 6 runs (111 to 112 atoms): 36 to 115 s each on one H200.", "a search for paths on the learned potential PET-MAD-S 1.6, 4 runs (111 atoms): 605 to 672 s each on 4 vCPUs (AMD EPYC).", "r²SCAN relaxations and elastic bands in our DFT code, for a hop into a vacancy, 4 runs (111 atoms): 37 to 68 s each on one H100.", "searches for lower electronic states, and single points in r²SCAN, PBEsol and RPBE, in our DFT code, 9 runs (111 to 112 atoms): 30 to 144 s each on one H100.", "r²SCAN relaxations in our DFT code, of a guest on the host's site, 4 runs (112 atoms): 132 to 291 s each on 8 vCPUs (AMD EPYC 9755, Intel Xeon).", "r²SCAN relaxation of an element's crystal in our DFT code, 2 runs (1 atoms): 9 s each on 8 vCPUs (AMD EPYC).", "PBEsol relaxation of an element's crystal in our DFT code, 2 runs (1 atoms): 7 s each on 8 vCPUs (AMD EPYC).", "RPBE relaxation of an element's crystal in our DFT code, 2 runs (1 atoms): 6 to 8 s each on 8 vCPUs (AMD EPYC)."]}